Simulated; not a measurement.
{"formula": "Ba8CuAu3", "space_group": "R-3m", "property": "one free layer's structure and bands, and the energy to peel it off the crystal", "method": {"name": "r²SCAN+rVV10", "program": "dft", "known_error": "In our tests its exfoliation energies lay within the wide scatter of measurements for three crystals and 35% under the one measurement for a fourth, and of gapless layers only graphene has been compared, whose work function it put 0.3 eV too low."}, "notes": ["The layer's values leave out spin–orbit coupling.", "The layer was relaxed with about 14 Å of vacuum between its images, keeping its symmetry, and wasn't tested for distortions or unstable vibrations. Its cell is converged to about 0.3% by its stress, with any steps made between relaxations in fixed cells.", "The space group and the ground state are the bulk crystal's, as are the sizes of the errors in the later notes, though their warnings about the method hold for the layer too.", "The remaining notes are on the crystal's structure and ground state.", "r²SCAN+rVV10 can give a metal moments that are too large, or that the real one lacks, and can choose the wrong order."], "caution": "Some of these results are doubtful; see the notes after them.", "values": {"exfoliation_energy_meV_per_Å2": 29.7, "exfoliation_energy_meV_per_atom": 190, "layer_band_gap_eV": 0.0, "layer_states_at_fermi_level_per_eV_per_atom": 0.59, "layer_work_function_eV": 2.63, "layer_magnetic_order": "none", "layer_thickness_between_outermost_nuclei_Å": 3.43, "layer_strain_when_freed_percent": 1.0, "layer_spacing_in_the_crystal_Å": 7.46, "shortest_contact_between_layers_Å": 4.74}, "structure": {"free_layer": {"layer_group_in_its_standard_setting": "p-3m1", "cell": {"a": 9.496, "b": 9.496, "gamma": 120.0}, "columns": ["element", "x", "y", "height_Å"], "atoms": [["Ba", 0.6667, 0.3333, -1.717], ["Ba", 0.1657, 0.3314, -1.694], ["Ba", 0.1657, 0.8343, -1.694], ["Ba", 0.6686, 0.8343, -1.694], ["Ba", 0.3314, 0.1657, 1.694], ["Ba", 0.8343, 0.1657, 1.694], ["Ba", 0.8343, 0.6686, 1.694], ["Ba", 0.3333, 0.6667, 1.717], ["Cu", 0.0, 0.0, 0.0], ["Au", 0.0, 0.5, 0.0], ["Au", 0.5, 0.0, 0.0], ["Au", 0.5, 0.5, 0.0]], "relaxed_in": "r²SCAN+rVV10"}, "bulk_crystal": {"cell": {"a": 9.404, "c": 22.374}, "sites": [["Ba", "6c", 0, 0, 0.2528], ["Ba", "18h", 0.1656, 0.8344, 0.0788], ["Cu", "3a", 0, 0, 0], ["Au", "9e", 0.5, 0, 0]], "relaxed_in": "r²SCAN+rVV10", "starting_structure": "a calculated one from the Alexandria database"}}, "ground_state": {"method": "r²SCAN+rVV10", "program": "dft", "energy_above_hull_meV_per_atom": 38, "magnetic_order": "ferromagnetic", "kind_of_order_is_decided_in_this_method": false}, "notes_on_the_results": {"notes": ["Those differ slightly, which adds to the error of any difference between the runs, and can by itself fail a check.", "The crystal's moments died in the free layer, and its values are without them. A run can lose moments even where they would lower its energy, so the layer may still be magnetic.", "The shortest contact between the crystal's layers is Ba–Ba, which may be partly a chemical bond, unlike those in the van der Waals crystals of our tests.", "The remaining notes are on the crystal's structure and ground state.", "The magnetic order is undecided, since no order with opposed spins was tried."]}, "run_times": {"this_property": ["r²SCAN+rVV10 single point, 9 runs (12 atoms, 324 k-points, spin-polarised): 67 s to 5.9 min each on 16 vCPUs (AMD EPYC), summing to 24 min.", "r²SCAN+rVV10 single point, 3 runs (12 atoms, 36 k-points, spin-polarised, cell with vacuum): 55 to 77 s each on 16 vCPUs, summing to 3.4 min.", "r²SCAN+rVV10 single point (12 atoms, 36 k-points, cell with vacuum): 42 s on 4 vCPUs (AMD EPYC).", "r²SCAN+rVV10 relaxation in a fixed cell, 3 runs (12 atoms, 36 k-points, cell with vacuum): from 58 s (3 steps) to 76 s (4 steps) on 16 vCPUs (AMD EPYC), summing to 3.4 min.", "r²SCAN+rVV10 single point with band energies (12 atoms, 36 k-points, bands at 46 k-points, cell with vacuum): 43 s on 16 vCPUs (AMD EPYC).", "Together these used 8.4 vCPU-hours."]}}